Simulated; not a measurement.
{"formula": "SrVO2(SeO3)F", "space_group": "Pbca", "property": "point defect", "of": {"defect": "interstitial H"}, "method": {"name": "HSE06 supercell at one k-point, with the atoms held where r²SCAN left them after a search in PBEsol, and corrected for its size", "program": "VASP 6.6.1, with our DFT code for the band gap and the permittivities, and pydefect 0.10.1 for the correction"}, "notes": ["Charges from +1 to −1 were calculated, in a supercell of 144 atoms whose images lie 12.7 Å apart. There, at one mean-value k-point, away from Γ, VASP relaxed eleven defect structures with PBEsol, and then, with r²SCAN, the best at each charge that the defect held. A relaxation stops, often at its first step in the second functional, once it is predicted to gain under 4 meV more in the first or 8 meV in the second, and that gain is counted. One that runs out of steps may have up to 50 meV left. The size correction (after Kumagai and Oba) uses a static permittivity of 7.0 to 12.9 by axis.", "Only its likeliest places were calculated, so a lower one may have been missed. Only the nearest neighbours are listed, so longer bonds may be left out.", "In such a compound of V, HSE06's gap may be too wide as well as too narrow, and the levels' depths err with it.", "The remaining notes are on the crystal's structure and ground state.", "In our tests on thirteen oxides of pentavalent V, the gap in r²SCAN was from 13% narrower than the measured one to 30% wider, and more often wider."], "caution": "Some of these results are doubtful; see the notes after them.", "structure": {"cell": {"a": 8.033, "b": 12.888, "c": 9.806}, "sites": [["Sr", "8c", 0.136, 0.1792, 0.2341], ["V", "8c", 0.0862, 0.5962, 0.9511], ["Se", "8c", 0.1707, 0.5915, 0.5542], ["O", "8c", 0.0484, 0.0158, 0.373], ["O", "8c", 0.1284, 0.6122, 0.391], ["O", "8c", 0.1363, 0.1545, 0.5692], ["O", "8c", 0.1859, 0.6684, 0.8428], ["O", "8c", 0.2288, 0.0387, 0.0575], ["F", "8c", 0.0982, 0.7011, 0.1061]], "relaxed_in": "r²SCAN", "starting_structure": "a measured one from the Crystallography Open Database"}, "values": {"host_band_gap_eV": 4.49, "stable_charges": [1, 0], "further_charges_may_be_stable": true, "transition_levels": [{"charges": "+1/0", "above_valence_band_eV": 2.28, "below_conduction_band_eV": 2.21}]}, "ground_state": {"method": "r²SCAN", "program": "our DFT code", "energy_above_hull_meV_per_atom": 0, "magnetic_order": "none"}, "notes_on_the_results": {"notes": ["VASP then ran HSE06 on four of the defect's structures and on the perfect cell, with the atoms held. Those are the states that were stable in r²SCAN or might become so, and the hybrid hasn't tested any other charge. The valence-band top is the perfect cell's highest level, moved by r²SCAN's step from its k-point to the true top, and the gap of 4.5 eV is HSE06's by our DFT code.", "As the Fermi level rises through the gap, the defect's charge goes from +1 to 0. (+1/0) lies 2.28 eV above the valence-band top and 2.21 eV below the conduction-band bottom. No negative state was found to be stable in the gap (but no starting structure put a second electron into the first one's distortion).", "Counting from the valence-band top, the study from r²SCAN's energies, in the same gap, has (+1/0) at 2.44 eV. That study's energy at a charge of 0 isn't plain r²SCAN's, whose self-interaction tends to spread a carrier. The trapped electron's energy is taken from its orbital, as calculated in the same structure without that carrier.", "At a charge of +1, it has 1 O at 1.05 Å. At a charge of 0, with one unpaired electron and 80% of the atoms' spin on one V, it has 1 O at 0.98 Å.", "At a charge of 0, HSE06 leaves a force of 1.3 eV/Å, net of any in the perfect cell, on an atom, so that state might gain up to some tenths of an eV by relaxing. With self-interaction taken out, the study in r²SCAN traps an electron 2.05 eV from the conduction-band bottom, at a charge of 0. Methods can differ by half an eV or more on such a carrier, even on one structure."], "on_the_method": {"known_error": "This sort of defect wasn't checked systematically, but donors' levels deeper than 0.1 eV were 0.3 eV from measured ones on average, and anion vacancies' 0.5 eV."}}, "run_times": {"this_property": ["Our DFT code, r²SCAN single point (72 atoms, 12 k-points): 19 s on 16 vCPUs (AMD EPYC).", "Our DFT code, HSE06 single point with band energies (72 atoms, 4 k-points, bands at 1 k-point): 4.0 min on 32 vCPUs (AMD EPYC).", "Our DFT code, r²SCAN single point with band energies (72 atoms, 24 k-points, bands at 4 k-points): 27 s on 16 vCPUs (AMD EPYC).", "Our DFT code, r²SCAN DFPT Γ-point phonons, permittivity and Born charges with their ground state (72 atoms, 12 k-points, further k-points of its own for the field's response): 7.2 min on 16 vCPUs (AMD EPYC).", "pydefect, finite-size charge corrections, 18 runs: 2 to 5 s each on 4 vCPUs, summing to 53 s.", "Its runs, timed or not, include those on the perfect crystal, and the semilocal search for the defect's structures."]}}